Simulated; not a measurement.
{"formula": "C6H3KN8O9", "space_group": "P-1", "property": "relaxed structure and formation energy", "method": {"name": "r²SCAN+rVV10", "program": "dft", "known_error": "On molecular and organic crystals with hydrogen in our tests, none with a Hubbard U, it put 14 formation energies 0.1 eV per atom below their measured enthalpies, and made volumes 5% too small, on average. Its competing phases and elements may have used any of our builds. Put on one zero, their energies agreed within 0.13 meV per atom in nine of ten, but about one magnetic run in fifty ended in another state."}, "notes": ["The hull is built from a list of measured and predicted phases of these elements, in the same method. Most of those were relaxed by a learned potential and then loosely by DFT, which in a few left the potential's cell as it was.", "An organic compound can lie far above the hull and still keep, since its bonds change only over high barriers.", "The groups are judged by their atoms' distances, and leave out bonds to metals.", "A label such as C1 counts that element's sites, in the structure's order.", "The formation energy is relative to bcc K, graphite, O₂ molecules, N₂ molecules and H₂ molecules.", "Our list of phases has no other structure of this formula, so none was compared.", "The gap in r²SCAN+rVV10 is typically 20 to 30% too narrow, by our tests."], "caution": "Some of these results are doubtful; see the notes after them.", "structure": {"cell": {"a": 7.259, "b": 8.772, "c": 10.548, "alpha": 107.11, "beta": 93.77, "gamma": 109.57}, "sites": [["K", "2i", 0.0217, 0.2637, 0.431], ["C", "2i", 0.0436, 0.222, 0.9501], ["C", "2i", 0.1156, 0.2225, 0.0772], ["C", "2i", 0.1619, 0.8307, 0.058], ["C", "2i", 0.3243, 0.8588, 0.1601], ["C", "2i", 0.3371, 0.7766, 0.254], ["C", "2i", 0.4702, 0.1282, 0.6703], ["O", "2i", 0.0709, 0.1851, 0.7315], ["O", "2i", 0.0541, 0.54, 0.1723], ["O", "2i", 0.1966, 0.6157, 0.3807], ["O", "2i", 0.2234, 0.0341, 0.4884], ["O", "2i", 0.2188, 0.5764, 0.6485], ["O", "2i", 0.3148, 0.3835, 0.887], ["O", "2i", 0.3465, 0.3002, 0.2646], ["O", "2i", 0.4096, 0.3051, 0.5661], ["O", "2i", 0.4393, 0.2561, 0.0693], ["N", "2i", 0.0308, 0.8287, 0.8584], ["N", "2i", 0.152, 0.2671, 0.8497], ["N", "2i", 0.1952, 0.8585, 0.9404], ["N", "2i", 0.1884, 0.6364, 0.2707], ["N", "2i", 0.3153, 0.263, 0.1412], ["N", "2i", 0.3625, 0.1582, 0.5675], ["N", "2i", 0.3752, 1.0035, 0.7166], ["N", "2i", 0.5003, 0.0108, 0.8197], ["H", "2i", 0.1792, 0.5541, 0.729], ["H", "2i", 0.3314, 0.9029, 0.9089], ["H", "2i", 0.3627, 0.6185, 0.6668]], "relaxed_in": "r²SCAN+rVV10", "before_relaxation": {"source": "a measured one from the Crystallography Open Database", "space_group": "P-1", "cell": {"a": 7.354, "b": 9.047, "c": 10.724, "alpha": 105.62, "beta": 94.53, "gamma": 108.9}, "sites": [["K", "2i", 0.0144, 0.2629, 0.4224], ["C", "2i", 0.0316, 0.2217, 0.9488], ["C", "2i", 0.104, 0.2231, 0.0736], ["C", "2i", 0.1702, 0.8324, 0.0604], ["C", "2i", 0.3331, 0.8637, 0.1626], ["C", "2i", 0.351, 0.7862, 0.2566], ["C", "2i", 0.4616, 0.1198, 0.6701], ["O", "2i", 0.063, 0.1904, 0.7349], ["O", "2i", 0.0889, 0.5478, 0.1748], ["O", "2i", 0.2057, 0.6329, 0.3835], ["O", "2i", 0.2152, 0.0301, 0.4931], ["O", "2i", 0.2216, 0.5661, 0.6391], ["O", "2i", 0.2929, 0.3841, 0.8862], ["O", "2i", 0.3377, 0.3109, 0.258], ["O", "2i", 0.4004, 0.2856, 0.557], ["O", "2i", 0.4255, 0.2583, 0.068], ["N", "2i", 0.0363, 0.8271, 0.8615], ["N", "2i", 0.138, 0.269, 0.8504], ["N", "2i", 0.2008, 0.8588, 0.9441], ["N", "2i", 0.2076, 0.6472, 0.2733], ["N", "2i", 0.3044, 0.268, 0.1375], ["N", "2i", 0.3535, 0.1469, 0.5655], ["N", "2i", 0.3725, 0.9988, 0.7161], ["N", "2i", 0.4989, 0.0078, 0.8195], ["H", "2i", 0.221, 0.539, 0.7061], ["H", "2i", 0.3153, 0.8927, 0.9248], ["H", "2i", 0.337, 0.608, 0.638]]}}, "values": {"formation_energy_eV_per_atom": -0.233, "energy_above_hull_meV_per_atom": 666, "cohesive_energy_eV_per_atom": 4.61, "band_gap_eV": 2.22, "gap_is_direct": true, "least_direct_gap_eV": 2.22, "density_g_per_cm3": 2.07, "volume_Å3_per_atom": 11.01, "magnetic_order": "none", "covalent_groups_of_non_metals_per_formula_unit": {"C6HN8O8": 1, "H2O": 1}, "dimensions_of_bonding": 3, "is_polar": false, "nearest_neighbours_Å": {"O–H": 0.97, "N–H": 1.05, "O–N": 1.22, "C–N": 1.32, "N–N": 1.33, "C–C": 1.39, "K–O": 2.8}, "neighbours": {"K": "9 O at 2.80 to 3.46 Å and 3 N (1 at 2.88, 1 at 2.99 and 1 at 3.30 Å) [1 more N at 3.59 Å]", "C1 and C5": "2 C at 1.39 to 1.40 Å and 1 N at 1.40 to 1.43 Å", "C2 and C6": "2 N at 1.32 to 1.44 Å and 1 C at 1.40 Å", "C3 and C4": "1 N at 1.35 to 1.36 Å and 2 C at 1.39 to 1.45 Å", "O1": "1 N at 1.23 Å and 1 K at 3.46 Å", "O2, O6 and O9": "1 N at 1.22 to 1.24 Å", "O3 and O4": "1 N at 1.23 Å and 2 K at 2.81 to 3.14 Å", "O5": "2 H at 0.97 Å (105° apart) and 2 K at 2.80 and 2.84 Å (K–O–K 93°)", "O7 and O8": "1 N at 1.22 to 1.23 Å and 1 K at 2.93 to 3.02 Å", "N1 and N7": "1 C at 1.32 to 1.33 Å, 1 N at 1.33 to 1.34 Å (C–N–N 105 to 108°) and 1 K at 2.88 to 2.99 Å", "N2, N4, N5 and N6": "2 O at 1.22 to 1.24 Å (123 to 125° apart) and 1 C at 1.40 to 1.44 Å", "N3": "1 H at 1.05 Å, 1 N at 1.33 Å and 1 C at 1.36 Å (N–N–C 114°)", "N8": "1 N at 1.34 Å and 1 C at 1.35 Å (N–N–C 110°)", "H1": "1 O at 0.97 Å, facing 1 O at 2.11 Å (O–H···O 148°)", "H2": "1 N at 1.05 Å, facing 1 N at 1.78 Å (N–H···N 156°)", "H3": "1 O at 0.97 Å, facing 1 O at 1.99 Å (O–H···O 170°)"}, "shortest_distances_of_other_pairs_Å": {"K–C": 3.77}, "lowest_mixture_of_other_formulas": [{"formula": "C3H3O3N3", "space_group": "C2/c", "share_of_atoms": 0.296, "formation_energy_eV_per_atom": -0.711, "structure_is_from": "the Materials Project"}, {"formula": "N2", "space_group": "P4_2/mnm", "share_of_atoms": 0.222, "formation_energy_eV_per_atom": -0.047, "structure_is_from": "the Materials Project"}, {"formula": "CO2", "space_group": "Pa-3", "share_of_atoms": 0.222, "formation_energy_eV_per_atom": -1.384, "structure_is_from": "the Materials Project"}, {"formula": "KHCO3", "space_group": "P-1", "share_of_atoms": 0.222, "formation_energy_eV_per_atom": -1.664, "structure_is_from": "the Materials Project"}, {"formula": "C", "share_of_atoms": 0.037}], "energy_above_that_mixture_meV_per_atom": 666}, "measured": ["Measured at an unlisted temperature: a = 7.354 Å, b = 9.047 Å, c = 10.724 Å, α = 105.62°, β = 94.53° and γ = 108.90° (Tang et al., Journal of Materials Chemistry A, 2018; COD 7236678). The relaxed volume is 7.0% smaller. In the measured cell, the relaxed fractional coordinates put every atom but H within 0.24 Å of its measured place, and every H within 0.45 Å. A measured place of H is often rough, above all where it was found with X-rays, which hardly see H and put it too near the atom that it is bonded to.", "Measured: volume 11.84 Å³/atom (293 K, diffraction)."], "notes_on_the_results": {"notes": ["DFT reaches this structure both by itself and after a learned potential has taken the relaxation's first steps. No distortion of lower symmetry was looked for, except any that an order of spins or orbitals brings, so the crystal may be unstable against one.", "Its volume ends 7% smaller than in the measured structure from which it began.", "The relaxed crystal is itself among the listed phases, and the Materials Project or the COD lists a sample in its space group.", "No moments survive from a start with parallel spins.", "The band gap is direct, at the zone-boundary point k = (0.5, 0, −0.5). The valence bands are as high at the zone-boundary point k = (0.5, 0, 0), to within 0.01 eV. Here k is in the reciprocal axes of the conventional cell."]}, "run_times": {"relaxation_and_ground_state": ["The learned potential PET-MAD, first guess at the structure, which DFT may not use (54 atoms): 46 s on 4 vCPUs (AMD EPYC).", "r²SCAN+rVV10 single point, 3 runs (54 atoms): from 20 s (16 k-points, spin-polarised) to 27 s (72 k-points) on 16 vCPUs (AMD EPYC), summing to 67 s.", "r²SCAN+rVV10 relaxation, 3 runs (54 atoms): from 16 s (20 k-points, 2 steps) to 32 s (16 k-points, 12 steps) on 16 vCPUs (AMD EPYC), summing to 77 s.", "r²SCAN+rVV10 single point with band energies, 2 runs (54 atoms, 20 k-points): 23 s (bands at 46 k-points) and 31 s (bands at 94 k-points) on 16 vCPUs (AMD EPYC).", "Together these used 56 vCPU-minutes."]}}